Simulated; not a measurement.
{"formula": "FeCr2O4", "space_group": "Fd-3m", "property": "relaxed structure and ground state", "method": {"name": "optB86b-vdW", "program": "VASP 6.6.1", "in_general": "The crystal is relaxed with density functional theory in VASP, a plane-wave PAW code, using optB86b-vdW, a nonlocal van der Waals functional, with spin. DFT starts from a learned potential's guess (PET-MAD or PET-OMat) where that lies near the starting structure, and from the starting structure too where the guess goes far. A few collinear magnetic orders are tried wherever a moment survives, and the relaxation keeps the starting symmetry unless such an order lowers it. All this is at 0 K, for perfectly ordered crystals, without zero-point energy, spin–orbit coupling or a Hubbard U. VASP gives the energies, forces and stresses, and our own optimiser moves the atoms and the cell, with the stress corrected for the finite cutoff.", "caveats": ["This functional's exchange is a GGA's, which makes a magnetic insulator's gap far too narrow, or closes it. In our test rev-vdW-DF2 gave NiCl₂ 1.0 eV, where HSE06 gave 4.2.", "The ground state's runs didn't search the filling of the open d or f shell, so a state of lower energy, perhaps with a gap, may have been missed."]}, "notes": ["This functional's exchange is a GGA's, which makes a magnetic insulator's gap far too narrow, or closes it. In our test rev-vdW-DF2 gave NiCl₂ 1.0 eV, where HSE06 gave 4.2."], "structure": {"origin_choice": 2, "cell": {"a": 8.321}, "sites": [["Fe", "8a", 0.125, 0.125, 0.125], ["Cr", "16d", 0.5, 0.5, 0.5], ["O", "32e", 0.2606, 0.2606, 0.2606]], "relaxed_in": "optB86b-vdW", "starting_structure": "a measured one from the Crystallography Open Database", "before_relaxation": {"space_group": "Fd-3m", "origin_choice": 2, "cell": {"a": 8.376}, "sites": [["Fe", "8a", 0.125, 0.125, 0.125], ["Cr", "16d", 0.5, 0.5, 0.5], ["O", "32e", 0.2627, 0.2627, 0.2627]]}}, "values": {"volume_Å3_per_atom": 10.29, "density_g_per_cm3": 5.16, "band_gap_eV": 0.0, "magnetic_order": "ferrimagnetic", "net_spin_moment_μB_per_formula_unit": 1.0, "largest_atomic_spin_moment_μB": 3.07}, "measured": ["Measured at an unlisted temperature: a = 8.376 Å (Lenaz et al., Physics and Chemistry of Minerals, 2004; COD 9007325). The relaxed volume is 2.0% smaller. In the measured cell, the relaxed fractional coordinates put every atom within 0.03 Å of its measured place."], "notes_on_the_results": {"notes": ["Relaxed FeCr₂O₄: space group Fd-3m, 14 atoms in the primitive cell, 10.29 Å³ per atom, 5.16 g/cm³", "Neighbours: Fe has 4 O at 1.95 Å [FeO₄ tetrahedron]. Cr has 6 O at 2.00 Å [CrO₆ octahedron, angles 85 to 95°]. O has 1 Fe at 1.95 Å and 3 Cr at 2.00 Å. The shortest Cr–Cr distance is 2.94 Å, Fe–Cr 3.45 Å and Fe–Fe 3.60 Å.", "Elemental Fe couldn't be calculated in optB86b-vdW, so there is no formation energy.", "Magnetism: undecided, since the lowest states are too close to rank with confidence. One has a net moment of 2.0 μB per formula unit, and the results here are for another, which is ferrimagnetic, with a net moment of 1.00 μB per formula unit (μ₀M = 0.162 T). Spins are opposed in half of the Cr–Cr pairs at 2.94 Å and in 3/4 of the Cr–Fe pairs at 3.45 Å. The moments within atomic spheres, whose radii are about 0.4 of each atom's shortest bond and so grow with it, are Fe 3.07; Cr 2.32 and −2.33; O 0.07 μB.", "This is the lowest state found from 19 collinear starts. On the structure relaxed from parallel spins, rougher runs with fewer k-points give the states these energies in meV per Fe or Cr atom, by the share of pairs that are opposed: Cr opposed to Fe (none of Cr–Cr at 2.96 Å, all of Cr–Fe at 3.47 Å and none of Fe–Fe at 3.63 Å), −131; this order (half of Cr–Cr at 2.96 Å, 3/4 of Cr–Fe at 3.47 Å and none of Fe–Fe at 3.63 Å), −125; 2/3 of Cr–Cr at 2.96 Å, half of Cr–Fe at 3.47 Å and none of Fe–Fe at 3.63 Å, −99; parallel, 0. With each relaxed and with the full k-points, this state lies 137 meV per Fe or Cr atom below parallel spins. The order that is lowest in the list ends 2.2 meV per Fe or Cr atom above this one. The list leaves out further states, from −97 up.", "The Fe ions lie on a symmetry axis with their d level partly filled. Uniform strains that split it led to no clearly lower state, but no run started from a Jahn–Teller distortion that alternates from ion to ion. So optB86b-vdW could have missed a gap that needs such a distortion, or an order of the orbitals or charges.", "This order strains the crystal by up to 1.6% and shifts atoms by up to 0.01 Å, which is averaged out in the structure above.", "Band gap (optB86b-vdW): none, so it is a metal. The density of states at the Fermi level, averaged over about 0.1 eV, is 0.80 per eV per atom. Its spin polarisation is 100%, in favour of the minority spin. It is a half-metal: the majority spin has a gap of 1.57 eV, with the Fermi level 0.99 eV above the gap's lower edge."]}, "run_times": {"this_calculation": ["VASP, optB86b-vdW single point, 26 runs (14 atoms): from 48 s (5×5×5 k-mesh, light settings) to 5.9 min (7×7×7 k-mesh, spin-polarised) on 16 vCPUs, summing to 68 min.", "VASP, optB86b-vdW single point, 2 runs (28 atoms, 64 k-points, spin-polarised, light settings): 3.3 to 10 min each on 32 vCPUs.", "The learned potential PET-OMat, finite-difference Hessian to precondition DFT's relaxation, 3 runs (14 atoms): 9 to 10 s each on 4 vCPUs (AMD EPYC), summing to 29 s.", "VASP, optB86b-vdW relaxation, 3 runs (14 atoms, 5×5×5 k-mesh, spin-polarised): from 5.1 min (4 steps) to 11 min (5 steps) on 16 vCPUs, summing to 22 min.", "VASP, optB86b-vdW single point with band energies (14 atoms, 7×7×7 k-mesh, bands at 136 k-points, spin-polarised): 16 min on 16 vCPUs (AMD EPYC).", "Together these used 36 vCPU-hours."]}}